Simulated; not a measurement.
{"formula": "VFePt2", "space_group": "P4/mmm", "property": "plasma frequency and Fermi velocity", "method": {"name": "r²SCAN", "program": "The DFT code and BoltzTraP2 26.3.1", "known_error": "In our tests on 28 metals, its plasma frequencies missed the measured ones by 13% in the median and were mostly too high, most of all in the magnets Fe and FeSn, at 1.7 and 2.6 times the measured."}, "notes": ["BoltzTraP2 interpolated the bands from 455 irreducible k-points. The sums over the Fermi surface are at 300 K, without spin–orbit coupling. The plasma frequency is Drude's, unscreened. All electrons are taken to have one mean free path λ, which isn't calculated. Correlations that make electrons heavier are left out.", "These are the figures of the magnetic order that is given, and can change much with that order.", "The remaining notes are on the crystal's structure and ground state.", "r²SCAN puts the magnetic metals Cr, Fe and Co too low in energy beside many of their compounds, so one that has been made can seem unstable, most of all where that element is among its competing phases.", "r²SCAN can give a metal moments that are too large, or that the real one lacks, and can choose the wrong order."], "caution": "The crystal's structure or ground state is in some doubt; see the notes after the results.", "structure": {"cell": {"a": 2.712, "c": 7.587}, "sites": [["V", "1a", 0, 0, 0], ["Fe", "1b", 0, 0, 0.5], ["Pt", "2h", 0.5, 0.5, 0.2464]], "relaxed_in": "r²SCAN", "starting_structure": "a calculated one from the Alexandria database"}, "values": {"plasma_frequency_eV": 4.73, "rms_fermi_velocity_1e5_m_per_s": 4.57, "resistivity_times_mean_free_path_1e-16_ohm_m2": 10.5, "lowest_plasma_frequency_eV": 2.64, "highest_plasma_frequency_eV": 5.49, "resistivity_times_mean_free_path_along_best_axis_1e-16_ohm_m2": 7.81, "resistivity_times_mean_free_path_along_worst_axis_1e-16_ohm_m2": 33.8}, "ground_state": {"method": "r²SCAN", "program": "dft", "energy_above_hull_meV_per_atom": 59, "magnetic_order": "antiferromagnetic"}, "notes_on_the_results": {"notes": ["The plasma frequency is 5.49 eV in the ab plane and 2.64 along c, with a root mean square of 4.73. On their own k-mesh, these sums have 0.57 states per eV and atom at the Fermi level.", "The resistivity times λ is 7.81 × 10⁻¹⁶ Ω m² in the ab plane and 33.8 along c, with a harmonic mean of 10.5.", "The remaining notes are on the crystal's structure and ground state.", "The crystal lies 59 meV per atom above another structure of this formula, one built by analogy with a form of VNiPt₂, in space group Pmmn."]}, "run_times": {"this_property": ["r²SCAN single point with band energies, 5 runs (8 atoms, 1,944 k-points, spin-polarised): from 26 s (bands at 84 k-points) to 50 s (bands at 455 k-points) on 16 vCPUs (Intel Xeon), summing to 2.9 min.", "BoltzTraP2, band interpolation and Boltzmann transport, 3 runs (8 atoms, 24 bands): from 14 s (180 irreducible k-points) to 18 s (455 irreducible k-points) on 4 vCPUs (Intel Xeon), summing to 50 s.", "Together these used 49 vCPU-minutes."]}}